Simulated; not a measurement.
{"molecule": "MnCp(CO)(PF3)", "what": "How carbonyl(cyclopentadienyl)(trifluorophosphine)manganese ionises, takes up an electron and breaks into ions, in the gas", "formula": "C6H5F3MnOP", "ligands": {"Cp": "cyclopentadienyl", "CO": "carbonyl", "PF3": "trifluorophosphine"}, "about": "Each species is calculated as one molecule in vacuum, in its lowest form found. Molecules are chosen to fill series, and some have never been made.", "series": ["The ions of MCp(CO)(PF3), in the gas", "The ions of MnCp(CO)L (L neutral), in the gas", "Ions by the loss of Cp from MCp(CO)(PF3), in the gas", "Ions by the loss of Cp from MnCp(CO)L (L neutral), in the gas", "Ions by the loss of CO from MCp(CO)(PF3), in the gas", "Ions by the loss of CO from MnCp(CO)L (L neutral), in the gas", "Ions by the loss of PF3 from MCp(CO)(PF3), in the gas", "Ions by the loss of L from MnCp(CO)L (L neutral), in the gas"], "method": {"program": "PySCF 2.15.1, with density fitting. Our own code converges most of its orbitals, by direct minimisation, moves the atoms, and does some of its sums in a faster order.", "structures": "Relaxed in ωB97X-D3(BJ) and def2-TZVP (def2-SVP on C and H past 12 atoms), with core potentials beyond Kr, and with diffuse s and p functions for an anion. Differences of its forces gave the harmonic vibrations. Hirshfeld's charges and spins rest on spherical, spin-restricted Hartree–Fock atoms in their ground configurations, with fractional fillings.", "search": "A neutral's shapes, conformers and spins were searched with the learned potential OrbMol-v2, and then with DFT. Each ion was relaxed in its likely spins, first in def2-SVP, from the neutral's structure, from forms that the potential proposed and, with up to 8 atoms, from stretched and bent ones. It's the lowest form that any start reached, even if its bonds changed. Other isomers weren't searched for, and may lie lower.", "energies": "Differences of single points on those structures, with all electrons and scalar relativity (X2C), in x2c-TZVPPall with diffuse s, p and d functions (on H, x2c-TZVPall with a diffuse s). Each electronic state is the lowest found in ωB97X-D3(BJ), and the other methods start from it. Open shells are unrestricted, and so is a singlet where that was found to lower it. The main method is ωB97M-V, whose VV10 term is added after convergence, and B2GP-PLYP is a double hybrid. Each species has the spin that is lowest in ωB97M-V, unless all three other functionals put another lower. PBE0, and r²SCAN more so, tend to spread a hole or an extra electron too widely, which makes such ions too stable. An anion counts only if it holds its electron, in ωB97M-V and at its own structure, since the energy of one that doesn't depends on the basis.", "shared_terms": "Every method's value includes the same spin–orbit shift, from two-component X2C with Boettger's screening, in a split-valence basis, with 30% exact and 70% non-collinear Slater exchange, whose spin part is scaled where a transition metal's spin would otherwise change. In tests that scaling itself lowered a state by up to 0.14 eV (2% of an ionisation energy), and which states had it isn't recorded. The shift can also miss much of a degenerate level's lowering, which matters most in small radicals of heavy metals. Adiabatic values and thresholds are for 0 K, with the same unscaled zero-point energies. Vertical ones have none. An affinity is positive where the anion lies below the neutral.", "neutrals_whose_search_was_refined_in_PBE0-D3(BJ)_in_dft": ["MnCp(CO)(PF3)", "Cp", "CO", "PF3"]}, "checks_against_measurements": ["On 24 measured vertical ionisation energies of transition metals' compounds (d⁰ and d¹⁰ halides and oxides, metallocenes and two carbonyls), ωB97M-V is off by a mean of 0.22 eV (2.3%), which passes the limit of 5% that was set beforehand, as do its trends. It had no case like this one, so this counts as unchecked.", "On 23 measured adiabatic ionisation energies of transition metals' compounds (small oxides, carbonyls, Cp compounds and three monofluorides), ωB97M-V is off by a mean of 0.22 eV (2.9%), which passes the limit of 5% that was set beforehand, as do its trends. It had no case like this one, so this counts as unchecked.", "On 36 measured adiabatic electron affinities of transition metals' compounds (mostly oxides and carbonyls, with only two halides), ωB97M-V is off by a mean of 0.20 eV (9.8%), which passes the limit of 12% that was set beforehand, as do its trends. It had no case like this one, so this counts as unchecked.", "On 14 measured vertical detachment energies (two thirds of them of metal halides' closed-shell anions), ωB97M-V is off by a mean of 0.13 eV (2.7%), but that is too few to judge. It gave no value for 1 more. Its mean signed error is -2.0%, and its largest is 0.22 eV. Its differences between related molecules are 17% off, and 5 of the 5 that are clearly not zero have the right sign. The other methods' mean errors are PBE0-D3(BJ) 11.1% on 14, r²SCAN-D4 15.0% on 14, B2GP-PLYP-D3(BJ) 5.4% on 14, CCSD(T) 1.2% on 14.", "On 16 measured thresholds of dissociative ionisation (of halomethanes, three hydrides and three carbonyls), ωB97M-V is off by a mean of 0.25 eV (2.1%), which passes the limit of 3% that was set beforehand, as do its trends. It had no case like this one, so this counts as unchecked.", "Vertical affinities and the other thresholds have no check of their own."], "check_of_the_search": "120 of these molecules, of up to 25 atoms, were drawn at random and calculated again from other starts, with twice the search. Of 63 main-group ones, 59 kept their ionisation energies and adiabatic affinity within 0.05 eV (about 0.5% of an ionisation energy), and in 1 a value changed by over 0.2 eV or only one search found the ion. Of 57 with a transition metal, 54 kept their ionisation energies and adiabatic affinity within 0.05 eV (about 0.5% of an ionisation energy), and in none a value changed by over 0.2 eV or only one search found the ion.", "check_in_a_second_code": "Psi4 1.11 repeated ωB97M-V's single points for 56 small molecules drawn at random, from its own first guess and with no search for the electronic state. Of 99 adiabatic ionisation energies and affinities, 88 agree within 0.02 eV (about 0.2% of an ionisation energy, or 1% of an affinity), and 9 differ by over 0.1 eV. In 8 of those Psi4's total energies are the higher, as they would be if it stopped in a higher state. The median difference is 0.3 meV. ", "doubts": ["Some of these results are doubtful; see the notes after them."], "ionisation": {"vertical_ionisation_energy": {"eV": {"ωB97M-V": 7.04, "PBE0-D3(BJ)": 7.04, "r²SCAN-D4": 7.28, "B2GP-PLYP-D3(BJ)": 7.3}, "agreement": "They agree on its sign, and span 0.26 eV (4% of ωB97M-V's).", "of_which_eV": {"spin–orbit": 0.0}}, "adiabatic_ionisation_energy": {"eV": {"ωB97M-V": 6.6, "PBE0-D3(BJ)": 6.67, "r²SCAN-D4": 7.02, "B2GP-PLYP-D3(BJ)": 7.02}, "agreement": "They agree on its sign, and span 0.42 eV (6% of ωB97M-V's).", "of_which_eV": {"zero-point": 0.0, "spin–orbit": 0.0}}, "the_ion's_relaxation_from_the_neutral's_structure_in_ωB97M-V_eV": -0.44, "the_orbital_that_is_emptied_in_ωB97M-V": {"percent_on": {"Mn 3d": 83, "C 2p": 7, "P 3p": 4}, "rms_radius_Å": 1.3, "without_that_electron_it_is_a": "quartet"}}, "attachment": {"vertical_electron_affinity": {"eV": {"ωB97M-V": 1.03, "PBE0-D3(BJ)": 1.06, "r²SCAN-D4": 1.27, "B2GP-PLYP-D3(BJ)": 0.77}, "agreement": "They agree on its sign, and span 0.50 eV (49% of ωB97M-V's).", "of_which_eV": {"spin–orbit": 0.0}}, "adiabatic_electron_affinity": {"eV": {"ωB97M-V": 1.47, "PBE0-D3(BJ)": 1.53, "r²SCAN-D4": 1.81, "B2GP-PLYP-D3(BJ)": 1.45}, "agreement": "They agree on its sign, and span 0.36 eV (24% of ωB97M-V's).", "of_which_eV": {"zero-point": 0.05, "spin–orbit": 0.0}}, "anion's_vertical_detachment_energy": {"eV": {"ωB97M-V": 1.96, "PBE0-D3(BJ)": 1.98, "r²SCAN-D4": 2.16, "B2GP-PLYP-D3(BJ)": 2.14}, "agreement": "They agree on its sign, and span 0.20 eV (10% of ωB97M-V's).", "of_which_eV": {"spin–orbit": 0.0}}, "the_ion's_relaxation_from_the_neutral's_structure_in_ωB97M-V_eV": -0.4, "the_extra_electron's_orbital_in_the_relaxed_anion_in_ωB97M-V": {"percent_on": {"Mn 3d": 46, "C 2p": 25, "O 2p": 14, "P 3p": 8, "beyond the free atoms' filled and partly filled shells": 5}, "rms_radius_Å": 1.7, "without_that_electron_it_is_a": "triplet"}}, "breaking": {"a_threshold_is": "The least energy that an electron has to bring, for two parts at rest in their lowest forms. An ion can appear later than that, since no barrier or rate of breaking is calculated, and attachment happens only at the molecule's resonances, which aren't calculated either. A negative threshold means that the step gives out energy. To break a bond into neutrals or an ion pair, an electron usually has to excite the molecule first, which can take several eV more than the energy given. Only the breaks that are listed were calculated, and another, such as one within a ligand or the loss of H2 or HX, may need less.", "breaks": [{"parts": [{"species": "Mn(CO)(PF3)", "name": "carbonyl(trifluorophosphine)manganese", "spins": {"Mn(CO)(PF3)": "quartet", "Mn(CO)(PF3)⁺": "quintet", "Mn(CO)(PF3)⁻": "quintet"}, "in_ωB97M-V_eV": {"adiabatic ionisation energy": 6.08, "adiabatic electron affinity": 1.23}}, {"species": "Cp", "name": "cyclopentadienyl radical", "spins": {"Cp": "doublet", "Cp⁺": "triplet", "Cp⁻": "singlet"}, "in_ωB97M-V_eV": {"adiabatic ionisation energy": 8.32, "adiabatic electron affinity": 1.78}}], "thresholds": [{"bond dissociation energy at 0 K": "MnCp(CO)(PF3) → Mn(CO)(PF3) + Cp", "eV": {"ωB97M-V": 3.97, "PBE0-D3(BJ)": 3.6, "r²SCAN-D4": 3.77, "B2GP-PLYP-D3(BJ)": 4.05}, "agreement": "They agree on its sign, and span 0.45 eV (11% of ωB97M-V's).", "of_which_eV": {"zero-point": -0.22, "spin–orbit": 0.0}}, {"dissociative ionisation": "e⁻ + MnCp(CO)(PF3) → Mn(CO)(PF3)⁺ + Cp + 2 e⁻", "eV": {"ωB97M-V": 10.04, "PBE0-D3(BJ)": 10.03, "r²SCAN-D4": 10.69, "B2GP-PLYP-D3(BJ)": 10.44}, "agreement": "They agree on its sign, and span 0.66 eV (7% of ωB97M-V's).", "of_which_eV": {"zero-point": -0.22, "spin–orbit": 0.0}, "dissociation_energy_of_MnCp(CO)(PF3)⁺_into_these_in_ωB97M-V_eV": 3.45}, {"dissociative ionisation": "e⁻ + MnCp(CO)(PF3) → Mn(CO)(PF3) + Cp⁺ + 2 e⁻", "eV": {"ωB97M-V": 12.28, "PBE0-D3(BJ)": 11.85, "r²SCAN-D4": 11.97, "B2GP-PLYP-D3(BJ)": 12.23}, "agreement": "They agree on its sign, and span 0.43 eV (4% of ωB97M-V's).", "of_which_eV": {"zero-point": -0.14, "spin–orbit": 0.0}, "dissociation_energy_of_MnCp(CO)(PF3)⁺_into_these_in_ωB97M-V_eV": 5.69}, {"dissociative attachment": "e⁻ + MnCp(CO)(PF3) → Mn(CO)(PF3)⁻ + Cp", "eV": {"ωB97M-V": 2.73, "PBE0-D3(BJ)": 2.37, "r²SCAN-D4": 2.63, "B2GP-PLYP-D3(BJ)": 3.36}, "agreement": "They agree on its sign, and span 0.99 eV (36% of ωB97M-V's).", "of_which_eV": {"zero-point": -0.26, "spin–orbit": 0.0}, "dissociation_energy_of_MnCp(CO)(PF3)⁻_into_these_in_ωB97M-V_eV": 4.2}, {"dissociative attachment": "e⁻ + MnCp(CO)(PF3) → Mn(CO)(PF3) + Cp⁻", "eV": {"ωB97M-V": 2.18, "PBE0-D3(BJ)": 1.87, "r²SCAN-D4": 2.08, "B2GP-PLYP-D3(BJ)": 2.21}, "agreement": "They agree on its sign, and span 0.34 eV (16% of ωB97M-V's).", "of_which_eV": {"zero-point": -0.21, "spin–orbit": 0.0}, "dissociation_energy_of_MnCp(CO)(PF3)⁻_into_these_in_ωB97M-V_eV": 3.65}, {"ion pair": "e⁻ + MnCp(CO)(PF3) → Mn(CO)(PF3)⁺ + Cp⁻ + e⁻", "eV": {"ωB97M-V": 8.26, "PBE0-D3(BJ)": 8.3, "r²SCAN-D4": 9.0, "B2GP-PLYP-D3(BJ)": 8.6}, "agreement": "They agree on its sign, and span 0.74 eV (9% of ωB97M-V's).", "of_which_eV": {"zero-point": -0.22, "spin–orbit": 0.0}}]}, {"parts": [{"species": "MnCp(PF3)", "name": "(cyclopentadienyl)(trifluorophosphine)manganese", "spins": {"MnCp(PF3)": "quintet", "MnCp(PF3)⁺": "sextet", "MnCp(PF3)⁻": "quartet"}, "in_ωB97M-V_eV": {"adiabatic ionisation energy": 6.0, "adiabatic electron affinity": 0.92}}, {"species": "CO", "name": "carbon monoxide", "spins": {"CO": "singlet", "CO⁺": "doublet"}, "in_ωB97M-V_eV": {"adiabatic ionisation energy": 14.21}, "notes": ["No form of CO⁻ was found that holds its electron and lies less than 1 eV above CO, in ωB97X-D3(BJ) and without zero-point energy."]}], "thresholds": [{"bond dissociation energy at 0 K": "MnCp(CO)(PF3) → MnCp(PF3) + CO", "eV": {"ωB97M-V": 1.1, "PBE0-D3(BJ)": 1.23, "r²SCAN-D4": 1.79, "B2GP-PLYP-D3(BJ)": 1.83}, "agreement": "They agree on its sign, and span 0.73 eV (66% of ωB97M-V's).", "of_which_eV": {"zero-point": -0.13, "spin–orbit": 0.0}}, {"dissociative ionisation": "e⁻ + MnCp(CO)(PF3) → MnCp(PF3)⁺ + CO + 2 e⁻", "eV": {"ωB97M-V": 7.1, "PBE0-D3(BJ)": 7.2, "r²SCAN-D4": 7.99, "B2GP-PLYP-D3(BJ)": 7.53}, "agreement": "They agree on its sign, and span 0.89 eV (13% of ωB97M-V's).", "of_which_eV": {"zero-point": -0.11, "spin–orbit": 0.0}, "dissociation_energy_of_MnCp(CO)(PF3)⁺_into_these_in_ωB97M-V_eV": 0.5}, {"dissociative ionisation": "e⁻ + MnCp(CO)(PF3) → MnCp(PF3) + CO⁺ + 2 e⁻", "eV": {"ωB97M-V": 15.31, "PBE0-D3(BJ)": 15.2, "r²SCAN-D4": 15.62, "B2GP-PLYP-D3(BJ)": 15.85}, "agreement": "They agree on its sign, and span 0.65 eV (4% of ωB97M-V's).", "of_which_eV": {"zero-point": -0.13, "spin–orbit": 0.0}, "dissociation_energy_of_MnCp(CO)(PF3)⁺_into_these_in_ωB97M-V_eV": 8.71}, {"dissociative attachment": "e⁻ + MnCp(CO)(PF3) → MnCp(PF3)⁻ + CO", "eV": {"ωB97M-V": 0.18, "PBE0-D3(BJ)": 0.26, "r²SCAN-D4": 0.58, "B2GP-PLYP-D3(BJ)": 0.96}, "agreement": "They agree on its sign, and span 0.78 eV (433% of ωB97M-V's).", "of_which_eV": {"zero-point": -0.2, "spin–orbit": 0.0}, "dissociation_energy_of_MnCp(CO)(PF3)⁻_into_these_in_ωB97M-V_eV": 1.64}, {"ion pair": "e⁻ + MnCp(CO)(PF3) → MnCp(PF3)⁻ + CO⁺ + e⁻", "eV": {"ωB97M-V": 14.39, "PBE0-D3(BJ)": 14.24, "r²SCAN-D4": 14.41, "B2GP-PLYP-D3(BJ)": 14.99}, "agreement": "They agree on its sign, and span 0.75 eV (5% of ωB97M-V's).", "of_which_eV": {"zero-point": -0.19, "spin–orbit": 0.0}}]}, {"parts": [{"species": "MnCp(CO)", "name": "carbonyl(cyclopentadienyl)manganese", "spins": {"MnCp(CO)": "quintet", "MnCp(CO)⁺": "sextet", "MnCp(CO)⁻": "quartet"}, "in_ωB97M-V_eV": {"adiabatic ionisation energy": 6.1, "adiabatic electron affinity": 0.5}}, {"species": "PF3", "name": "phosphorus trifluoride", "spins": {"PF3": "singlet", "PF3⁺": "doublet", "PF3⁻": "doublet"}, "in_ωB97M-V_eV": {"adiabatic ionisation energy": 11.4, "adiabatic electron affinity": -0.36}}], "thresholds": [{"bond dissociation energy at 0 K": "MnCp(CO)(PF3) → MnCp(CO) + PF3", "eV": {"ωB97M-V": 0.85, "PBE0-D3(BJ)": 0.87, "r²SCAN-D4": 1.38, "B2GP-PLYP-D3(BJ)": 1.58}, "agreement": "They agree on its sign, and span 0.73 eV (86% of ωB97M-V's).", "of_which_eV": {"zero-point": -0.12, "spin–orbit": 0.0}}, {"dissociative ionisation": "e⁻ + MnCp(CO)(PF3) → MnCp(CO)⁺ + PF3 + 2 e⁻", "eV": {"ωB97M-V": 6.95, "PBE0-D3(BJ)": 7.07, "r²SCAN-D4": 7.83, "B2GP-PLYP-D3(BJ)": 7.4}, "agreement": "They agree on its sign, and span 0.88 eV (13% of ωB97M-V's).", "of_which_eV": {"zero-point": -0.1, "spin–orbit": 0.0}, "dissociation_energy_of_MnCp(CO)(PF3)⁺_into_these_in_ωB97M-V_eV": 0.36}, {"dissociative ionisation": "e⁻ + MnCp(CO)(PF3) → MnCp(CO) + PF3⁺ + 2 e⁻", "eV": {"ωB97M-V": 12.25, "PBE0-D3(BJ)": 12.05, "r²SCAN-D4": 12.4, "B2GP-PLYP-D3(BJ)": 12.84}, "agreement": "They agree on its sign, and span 0.79 eV (6% of ωB97M-V's).", "of_which_eV": {"zero-point": -0.09, "spin–orbit": 0.0}, "dissociation_energy_of_MnCp(CO)(PF3)⁺_into_these_in_ωB97M-V_eV": 5.66}, {"dissociative attachment": "e⁻ + MnCp(CO)(PF3) → MnCp(CO)⁻ + PF3", "eV": {"ωB97M-V": 0.35, "PBE0-D3(BJ)": 0.27, "r²SCAN-D4": 0.53, "B2GP-PLYP-D3(BJ)": 1.1}, "agreement": "They agree on its sign, and span 0.83 eV (237% of ωB97M-V's).", "of_which_eV": {"zero-point": -0.17, "spin–orbit": 0.0}, "dissociation_energy_of_MnCp(CO)(PF3)⁻_into_these_in_ωB97M-V_eV": 1.82}, {"dissociative attachment": "e⁻ + MnCp(CO)(PF3) → MnCp(CO) + PF3⁻", "eV": {"ωB97M-V": 1.21, "PBE0-D3(BJ)": 1.07, "r²SCAN-D4": 1.55, "B2GP-PLYP-D3(BJ)": 1.92}, "agreement": "They agree on its sign, and span 0.85 eV (70% of ωB97M-V's).", "of_which_eV": {"zero-point": -0.2, "spin–orbit": 0.0}, "dissociation_energy_of_MnCp(CO)(PF3)⁻_into_these_in_ωB97M-V_eV": 2.68}, {"ion pair": "e⁻ + MnCp(CO)(PF3) → MnCp(CO)⁺ + PF3⁻ + e⁻", "eV": {"ωB97M-V": 7.32, "PBE0-D3(BJ)": 7.28, "r²SCAN-D4": 8.0, "B2GP-PLYP-D3(BJ)": 7.74}, "agreement": "They agree on its sign, and span 0.72 eV (10% of ωB97M-V's).", "of_which_eV": {"zero-point": -0.18, "spin–orbit": 0.0}}]}], "notes": ["In ωB97M-V the lowest dissociative ionisation here is e⁻ + MnCp(CO)(PF3) → MnCp(CO)⁺ + PF3 + 2 e⁻, at 6.95 eV. It's the lowest in the other methods too.", "In ωB97M-V the lowest dissociative attachment here is e⁻ + MnCp(CO)(PF3) → MnCp(PF3)⁻ + CO, at 0.18 eV. Another is lower in r²SCAN-D4."]}, "structures": [{"species": "MnCp(CO)(PF3)", "spin": "triplet", "⟨S²⟩_in_ωB97M-V": 2.04, "spins_relaxed": ["singlet", "triplet"], "electronic_energies_of_other_low_spins_over_this_one_eV": {"singlet": {"ωB97M-V": 0.19, "PBE0-D3(BJ)": 0.29, "r²SCAN-D4": 0.14, "B2GP-PLYP-D3(BJ)": -0.2}}, "in_ωB97X-D3(BJ)": {"parts": [{"part": "Mn", "count": 1, "Hirshfeld_charge_e": 0.01, "Hirshfeld_spin": 1.83}, {"part": "Cp", "count": 1, "distances_Å": {"Mn–C": [2.132, 2.132, 2.173, 2.176, 2.177]}, "Hirshfeld_charge_e": 0.01, "Hirshfeld_spin": 0.05}, {"part": "CO", "count": 1, "distances_Å": {"Mn–C": 1.853}, "Hirshfeld_charge_e": -0.02, "Hirshfeld_spin": 0.08}, {"part": "PF3", "count": 1, "distances_Å": {"Mn–P": 2.119}, "Hirshfeld_charge_e": 0.0, "Hirshfeld_spin": 0.04}], "angles_degrees": {"C–Mn–Cp": [131], "C–Mn–P": [102], "Cp–Mn–P": [127]}, "zero_point_energy_eV": 2.843, "atoms_Å": "Mn 0.000 0.000 0.000; C -0.891 -0.786 1.770; C 0.347 -0.123 2.100; C 0.204 1.249 1.770; C -1.093 1.437 1.209; C -1.777 0.188 1.242; H -1.116 -1.838 1.947; H 1.213 -0.591 2.566; H 0.966 2.021 1.881; H -1.501 2.380 0.847; H -2.790 0.009 0.880; C -0.074 0.948 -1.590; O -0.144 1.575 -2.544; F 1.381 -2.818 0.527; P 1.070 -1.737 -0.571; F 0.483 -2.718 -1.649; F 2.524 -1.632 -1.159"}}, {"species": "MnCp(CO)(PF3)⁺", "spin": "quartet", "⟨S²⟩_in_ωB97M-V": 3.83, "spins_relaxed": ["doublet", "quartet", "sextet"], "electronic_energies_of_other_low_spins_over_this_one_eV": {"sextet": {"ωB97M-V": 0.14, "PBE0-D3(BJ)": 0.17, "r²SCAN-D4": 0.61, "B2GP-PLYP-D3(BJ)": 0.12}}, "starts_relaxed": {"by the learned potential": 72, "by DFT": 7}, "in_ωB97X-D3(BJ)": {"parts": [{"part": "Mn", "count": 1, "Hirshfeld_charge_e": 0.22, "Hirshfeld_spin": 2.88}, {"part": "Cp", "count": 1, "distances_Å": {"Mn–C": [2.157, 2.18, 2.196, 2.21, 2.214]}, "Hirshfeld_charge_e": 0.32, "Hirshfeld_spin": 0.04}, {"part": "CO", "count": 1, "distances_Å": {"Mn–C": 1.967}, "Hirshfeld_charge_e": 0.18, "Hirshfeld_spin": 0.04}, {"part": "PF3", "count": 1, "distances_Å": {"Mn–P": 2.289}, "Hirshfeld_charge_e": 0.28, "Hirshfeld_spin": 0.04}], "angles_degrees": {"C–Mn–Cp": [132], "C–Mn–P": [99], "Cp–Mn–P": [129]}, "zero_point_energy_eV": 2.843, "atoms_Å": "Mn 0.000 0.000 0.000; C 0.036 1.305 1.787; C -1.303 1.207 1.264; C -1.717 -0.146 1.361; C -0.615 -0.901 1.861; C 0.453 0.016 2.164; H 0.620 2.224 1.866; H -1.908 2.043 0.912; H -2.686 -0.546 1.062; H -0.615 -1.970 2.078; H 1.423 -0.255 2.583; C 0.169 1.175 -1.569; O 0.250 1.878 -2.444; F 1.870 -2.667 -0.016; P 0.851 -1.924 -0.902; F -0.207 -3.015 -1.155; F 1.597 -1.912 -2.249"}}, {"species": "MnCp(CO)(PF3)⁻", "spin": "doublet", "⟨S²⟩_in_ωB97M-V": 0.82, "spins_relaxed": ["doublet", "quartet"], "starts_relaxed": {"by the learned potential": 48, "by DFT": 6}, "in_ωB97X-D3(BJ)": {"parts": [{"part": "Mn", "count": 1, "Hirshfeld_charge_e": -0.09, "Hirshfeld_spin": 1.19}, {"part": "Cp", "count": 1, "distances_Å": {"Mn–C": [2.146, 2.148, 2.174, 2.175, 2.215]}, "Hirshfeld_charge_e": -0.29, "Hirshfeld_spin": 0.04}, {"part": "CO", "count": 1, "distances_Å": {"Mn–C": 1.759}, "Hirshfeld_charge_e": -0.32, "Hirshfeld_spin": -0.14}, {"part": "PF3", "count": 1, "distances_Å": {"Mn–P": 2.031}, "Hirshfeld_charge_e": -0.3, "Hirshfeld_spin": -0.09}], "angles_degrees": {"C–Mn–Cp": [134], "C–Mn–P": [90], "Cp–Mn–P": [136]}, "zero_point_energy_eV": 2.796, "atoms_Å": "Mn 0.000 0.000 0.000; C -0.749 1.645 1.157; C -1.851 0.790 0.821; C -1.626 -0.475 1.428; C -0.373 -0.431 2.099; C 0.165 0.890 1.948; H -0.638 2.687 0.855; H -2.716 1.067 0.218; H -2.266 -1.353 1.329; H 0.089 -1.249 2.652; H 1.108 1.242 2.366; C -0.128 0.436 -1.699; O -0.219 0.759 -2.827; F 2.893 -1.140 0.687; P 1.705 -1.026 -0.405; F 1.770 -2.617 -0.727; F 2.682 -0.678 -1.629"}}], "notes_on_the_results": {"doubts": ["The double hybrid lies 0.63 eV outside the other functionals' range for e⁻ + MnCp(CO)(PF3) → Mn(CO)(PF3)⁻ + Cp. Either side may be wrong, as where one determinant describes a species badly.", "The methods disagree on the spin of MnCp(CO)(PF3): the singlet is lower in B2GP-PLYP-D3(BJ), by up to 0.20 eV. The relaxed MnCp(CO)(PF3) is taken as the triplet in every method.", "In the reference determinant of B2GP-PLYP-D3(BJ), MnCp(CO)(PF3) is a mixture of spins (⟨S²⟩ is 2.24, against 2.00 for a pure triplet), which makes B2GP-PLYP-D3(BJ) less sure.", "The sextet of MnCp(CO)(PF3)⁺ lies too close to its quartet to be sure of its spin.", "In the reference determinant of B2GP-PLYP-D3(BJ), MnCp(CO)(PF3)⁻ is a mixture of spins (⟨S²⟩ is 1.65, against 0.75 for a pure doublet), which makes B2GP-PLYP-D3(BJ) less sure.", "In the reference determinant of B2GP-PLYP-D3(BJ), Mn(CO)(PF3) is a mixture of spins (⟨S²⟩ is 4.26, against 3.75 for a pure quartet), which makes B2GP-PLYP-D3(BJ) less sure.", "In ωB97M-V, Mn(CO)(PF3)⁻ is a mixture of spins (⟨S²⟩ is 6.73, against 6.00 for a pure quintet), and no energy is corrected for that.", "In the reference determinant of B2GP-PLYP-D3(BJ), MnCp(PF3) is a mixture of spins (⟨S²⟩ is 6.56, against 6.00 for a pure quintet), which makes B2GP-PLYP-D3(BJ) less sure.", "In ωB97M-V, MnCp(PF3)⁻ is a mixture of spins (⟨S²⟩ is 4.11, against 3.75 for a pure quartet), and no energy is corrected for that.", "In the reference determinant of B2GP-PLYP-D3(BJ), MnCp(CO) is a mixture of spins (⟨S²⟩ is 6.73, against 6.00 for a pure quintet), which makes B2GP-PLYP-D3(BJ) less sure.", "In ωB97M-V, MnCp(CO)⁻ is a mixture of spins (⟨S²⟩ is 4.41, against 3.75 for a pure quartet), and no energy is corrected for that.", "In the reference determinant of B2GP-PLYP-D3(BJ), MnCp(CO)(PF3)⁻ at the neutral's structure is a mixture of spins (⟨S²⟩ is 1.82, against 0.75 for a pure doublet), which makes B2GP-PLYP-D3(BJ) less sure.", "In the reference determinant of B2GP-PLYP-D3(BJ), MnCp(CO)(PF3) at the anion's structure is a mixture of spins (⟨S²⟩ is 2.46, against 2.00 for a pure triplet), which makes B2GP-PLYP-D3(BJ) less sure.", "In B2GP-PLYP-D3(BJ), MnCp(CO)(PF3) at the anion's structure slid away from the electronic state that it started in."]}, "run_times": ["ωB97X-D3(BJ) relaxations of a neutral species, with its vibrations, and its single points in four functionals and with spin–orbit coupling, and its ions at that structure, its Hartree–Fock orbitals and its dipole in small fields, in PySCF (17 atoms): 3,112 s on 16 vCPUs (Intel Xeon).", "search over the ions' shapes, conformers and spins, with the learned potential OrbMol-v2, 6 runs (4 to 17 atoms): 19 to 202 s each on 4 vCPUs (AMD EPYC).", "ωB97X-D3(BJ) relaxations of a cation, with its vibrations, and its single points in four functionals and with spin–orbit coupling, in PySCF (17 atoms): 2,526 s on 16 vCPUs (AMD EPYC).", "ωB97X-D3(BJ) relaxations of an anion, with its vibrations, and its single points in four functionals and with spin–orbit coupling, in PySCF (17 atoms): 4,701 s on 16 vCPUs (AMD EPYC).", "search over shapes, conformers and spins, with the learned potential OrbMol-v2, 3 runs (7 to 15 atoms): 34 to 87 s each on 4 vCPUs (AMD EPYC).", "ωB97X-D3(BJ) relaxations of a neutral species, with its vibrations, and its single points in four functionals and with spin–orbit coupling, and its ions at that structure, its Hartree–Fock orbitals and its dipole in small fields, in PySCF, 3 runs (7 to 15 atoms): 1,801 to 3,835 s each on 8 vCPUs (AMD EPYC).", "ωB97X-D3(BJ) relaxations of a cation, with its vibrations, and its single points in four functionals and with spin–orbit coupling, in PySCF, 3 runs (7 to 15 atoms): 673 to 3,118 s each on 8 vCPUs (AMD EPYC, Intel Xeon).", "ωB97X-D3(BJ) relaxations of an anion, with its vibrations, and its single points in four functionals and with spin–orbit coupling, in PySCF, 3 runs (7 to 15 atoms): 1,694 to 4,781 s each on 8 vCPUs (AMD EPYC, Intel Xeon).", "ωB97X-D3(BJ) relaxations of a neutral species, with its vibrations, and its single points in four functionals and with spin–orbit coupling, and its ions at that structure, its Hartree–Fock orbitals and its dipole in small fields, in PySCF, 3 runs (2 to 10 atoms): 21 to 519 s each on 4 vCPUs (AMD EPYC).", "ωB97X-D3(BJ) relaxations of a cation, with its vibrations, and its single points in four functionals and with spin–orbit coupling, in PySCF, 3 runs (2 to 10 atoms): 26 to 537 s each on 4 vCPUs (AMD EPYC).", "ωB97X-D3(BJ) relaxations of an anion, with its vibrations, and its single points in four functionals and with spin–orbit coupling, in PySCF, 2 runs (4 to 10 atoms): 226 to 441 s each on 4 vCPUs (AMD EPYC).", "ωB97X-D3(BJ) relaxations of an anion, in PySCF (2 atoms): 14 s on 4 vCPUs (AMD EPYC)."]}